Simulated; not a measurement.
{"reaction": "InMe2(CF3) → InMe2 + CF3", "what": "Loss of CF3 from dimethyl(trifluoromethyl)indium as a radical, in the gas", "ligands": {"Me": "methyl", "CF3": "trifluoromethyl"}, "about": "Each species is calculated as one uncharged molecule in vacuum, in its lowest form found, whatever its form in a real solid, liquid or vapour. Molecules are chosen to fill series, and some have never been made.", "series": ["Loss of CF3 from MMe2(CF3) as a radical, in the gas", "Loss of X from InMe2X as a radical, in the gas", "Loss of CF3 from In(CF3)Z2 as a radical, in the gas"], "method": {"program": "The DFT code, in Gaussian basis sets, with all electrons and scalar relativity (X2C).", "structures": "Shapes, conformers and spins were searched with the learned potential OrbMol-v2. The lowest few of each spin were then relaxed in PBE0-D3(BJ), which also gave the harmonic vibrations. That used x2c-TZVPPall on C and H, and the energies' basis on other atoms.", "energies": "Single points on those structures, each with a search for lower electronic states, in x2c-TZVPPall (quadruple zeta from K on) with added diffuse functions, and with no counterpoise correction. Open shells are unrestricted, and so is a singlet where that lowers it. Each species has the spin that is lowest in ωB97M-V, which is the main method. ωB97M(2) is a double hybrid.", "CCSD(T)": "On restricted Hartree–Fock orbitals, in x2c-TZVPPall, plus MP2's change on going to x2c-QZVPPall with added diffuse functions. Hf to Hg instead have cc-pwCVTZ-PP and cc-pwCVQZ-PP, with core potentials. The valence is correlated, with any shells just under it, and the rest is frozen. It isn't extrapolated to a complete basis.", "thermal_terms": "An ideal gas at 1 bar, of rigid rotors with PBE0-D3(BJ)'s unscaled harmonic vibrations. The entropy of modes under about 100 cm⁻¹ is damped by Grimme's formula. Only one conformer counts, so entropies and free energies of floppy molecules are rough. All the methods share these terms, and the spin–orbit shift.", "charges_and_bond_orders": "Intrinsic charges and spin populations come from the DFT code's own form of intrinsic atomic orbitals, and bond orders are Wiberg–Mayer indices in similar orbitals.", "spin_orbit_coupling": "Its shift is that of self-consistent two-component PBE0, in a triple-zeta basis with spin–orbit core potentials on heavy atoms. A light degenerate radical has its first-order lowering instead, and a free F, Cl or Br atom has its hydride's shift plus that lowering (an atom's from the DFT code's built-in PBE atom)."}, "check_against_measurements": "This reaction counts as unchecked, as the check had too few cases like it. On 36 measured main-group bond enthalpies (nearly all to H, halogens or alkyls, and none of them to Ga or In), ωB97M-V is off by a mean of 10 kJ/mol (3.1%), and passes the marks that were set beforehand.", "check_of_the_search": "Of 139 random reactions that were searched again, with 2.5 times the effort and other random starts, 0 of 263 species and 2 of 32 saddles came out over 4 kJ/mol lower. The largest fall in a barrier was 41 kJ/mol (13%). The reaction enthalpies moved by a mean of 0.1 kJ/mol (0.04%). That leaves out 1 whose repeat hadn't ended.", "products_less_reactants": {"enthalpy_at_298_K_kJ_per_mol": {"ωB97M-V": 281.0, "PBE0-D3(BJ)": 255.2, "r²SCAN-D4": 245.9, "ωB97M(2)": 276.0, "CCSD(T)": 273.4}, "agreement": "The 5 values agree on its sign. They span 35 kJ/mol, or 12% of ωB97M-V's.", "its_parts_kJ_per_mol": {"ωB97M-V electronic energy": 287.5, "spin–orbit shift": -0.1, "PBE0-D3(BJ) zero-point energy": -5.9, "heating to 298 K": -0.5}, "PBE0-D3(BJ)_entropy_at_298_K_J_per_mol_K": 165, "ωB97M-V_Gibbs_energy_at_1_bar_kJ_per_mol": {"298 K": 232, "500 K": 197, "700 K": 162}, "D3(BJ)_dispersion's_part_of_PBE0's_value_kJ_per_mol": 5.1}, "the_broken_bond_in_PBE0-D3(BJ)": {"ligand": "CF3", "distances_Å": {"In–C": 2.245}, "bond_order": 0.72, "relaxed_force_constant_N_per_m": 155, "ligand's_intrinsic_charge_e": -0.37, "ligand's_Bader_charge_e": -0.56, "electronic_energy_to_part_the_unrelaxed_fragments_kJ_per_mol": 299, "their_relaxation_afterwards_kJ_per_mol": {"the rest": -6, "the ligand": -31}}, "ceilings_on_the_rate": {"method": "A rough ceiling, as no path was searched: the equilibrium constant, times the rate at which the two products would rejoin if every collision of hard spheres 5 Å across did so, and at most kT/h. A barrier to rejoining, a change of spin or the need to line up makes the real rate lower, perhaps by powers of ten. It's the forward rate alone, in the high-pressure limit, so a small molecule at a reactor's pressure can be far slower, and a surface far faster. The rates aren't checked against measurements, and an error of 10 kJ/mol changes one 8-fold at 300 °C. The methods share their entropies, whose error can be tenfold too, and isn't in the spread.", "200 °C": {"log10_of_the_rate_per_s": {"ωB97M-V": -12.5, "PBE0-D3(BJ)": -9.6, "r²SCAN-D4": -8.6, "ωB97M(2)": -11.9, "CCSD(T)": -11.6}, "spread_across_methods_in_powers_of_ten": 3.9, "in_ωB97M-V": {"set_by": "the products' parting", "ΔH_kJ_per_mol": 279, "log10_of_the_prefactor_of_exp(−ΔH/RT)_per_s": 18.3}}, "300 °C": {"log10_of_the_rate_per_s": {"ωB97M-V": -7.1, "PBE0-D3(BJ)": -4.7, "r²SCAN-D4": -3.9, "ωB97M(2)": -6.6, "CCSD(T)": -6.4}, "spread_across_methods_in_powers_of_ten": 3.2, "in_ωB97M-V": {"set_by": "the products' parting", "ΔH_kJ_per_mol": 277, "log10_of_the_prefactor_of_exp(−ΔH/RT)_per_s": 18.2}}, "400 °C": {"log10_of_the_rate_per_s": {"ωB97M-V": -3.3, "PBE0-D3(BJ)": -1.2, "r²SCAN-D4": -0.5, "ωB97M(2)": -2.9, "CCSD(T)": -2.7}, "spread_across_methods_in_powers_of_ten": 2.7, "in_ωB97M-V": {"set_by": "the products' parting", "ΔH_kJ_per_mol": 276, "log10_of_the_prefactor_of_exp(−ΔH/RT)_per_s": 18.1}}}, "species": [{"species": "InMe2(CF3)", "name": "dimethyl(trifluoromethyl)indium", "formula": "C3H6F3In", "spin": "singlet", "starts_relaxed": {"by the learned potential": 16, "by DFT, until clearly higher": 2}, "in_PBE0-D3(BJ)": {"bonds_to_the_centre": [{"ligand": "Me", "count": 2, "distances_Å": {"In–C": 2.145}, "bond_order": 0.87, "relaxed_force_constant_N_per_m": 195, "ligand's_intrinsic_charge_e": -0.29}, {"ligand": "CF3", "count": 1, "distances_Å": {"In–C": 2.245}, "bond_order": 0.72, "relaxed_force_constant_N_per_m": 155, "ligand's_intrinsic_charge_e": -0.37}], "angles_degrees": {"C–In–C": [113, 115, 132]}, "centre's_charge_e": {"intrinsic": 0.96, "Bader": 1.27}, "dipole_moment_D": 3.6, "highest_filled_level_eV": -7.59, "orbital_gap_eV": 6.03, "zero_point_energy_kJ_per_mol": 219.5, "entropy_at_298_K_J_per_mol_K": 439, "strongest_harmonic_infrared_bands_[cm⁻¹,km/mol]": [[716, 44], [748, 87], [1057, 226], [1076, 198], [1156, 221]], "atoms_Å": "In 0.000 0.000 0.000; C -1.995 -0.762 -0.194; H -2.071 -1.707 0.348; H -2.213 -0.962 -1.244; H -2.732 -0.067 0.204; C 0.793 1.667 1.093; H 0.014 2.212 1.624; H 1.298 2.344 0.402; H 1.533 1.309 1.809; F 1.137 -2.329 -1.634; C 1.558 -1.139 -1.145; F 2.663 -1.416 -0.411; F 1.999 -0.437 -2.222"}}, {"species": "InMe2", "name": "dimethylindium", "formula": "C2H6In", "spin": "doublet", "⟨S²⟩_in_ωB97M-V": 0.754, "starts_relaxed": {"by the learned potential": 16, "by DFT, until clearly higher": 1}, "in_PBE0-D3(BJ)": {"bonds_to_the_centre": [{"ligand": "Me", "count": 2, "distances_Å": {"In–C": 2.196}, "bond_order": 0.87, "relaxed_force_constant_N_per_m": 154, "ligand's_intrinsic_charge_e": -0.31}], "angles_degrees": {"C–In–C": [118]}, "centre's_charge_e": {"intrinsic": 0.63, "Bader": 0.77}, "centre's_intrinsic_spin_population": 0.71, "dipole_moment_D": 0.25, "highest_filled_level_eV": -4.88, "orbital_gap_eV": 2.68, "zero_point_energy_kJ_per_mol": 181.3, "entropy_at_298_K_J_per_mol_K": 340, "strongest_harmonic_infrared_bands_[cm⁻¹,km/mol]": [[467, 48], [718, 47], [3043, 39], [3134, 24], [3164, 14]], "atoms_Å": "In 0.000 0.000 0.000; C 1.225 0.946 -1.559; H 1.843 1.720 -1.097; H 1.878 0.186 -1.992; H 0.613 1.384 -2.345; C 0.968 -0.555 1.892; H 0.259 -0.539 2.718; H 1.372 -1.564 1.794; H 1.788 0.138 2.093"}}, {"species": "CF3", "name": "trifluoromethyl radical", "formula": "CF3", "smiles": "F[C](F)F", "spin": "doublet", "⟨S²⟩_in_ωB97M-V": 0.752}], "run_times": ["search over shapes, conformers and spins, with the learned potential OrbMol-v2, 3 runs (4 to 13 atoms): 13 to 34 s each on 4 vCPUs (AMD EPYC).", "PBE0-D3(BJ) relaxations and vibrations, in the DFT code (13 atoms): 170 s on 8 vCPUs (AMD EPYC).", "single points in four functionals, with PBE0's charges and bond orders, in the DFT code (13 atoms): 84 s on 8 vCPUs (AMD EPYC).", "PBE0-D3(BJ) relaxations and vibrations, in the DFT code, 2 runs (4 to 9 atoms): 25 to 76 s each on 4 vCPUs (AMD EPYC).", "single points in four functionals, with PBE0's charges and bond orders, in the DFT code, 2 runs (4 to 9 atoms): 10 to 70 s each on 4 vCPUs (AMD EPYC).", "PBE0 single points without and with spin–orbit coupling, in the DFT code, 3 runs (4 to 13 atoms): 5 to 22 s each on 4 vCPUs (AMD EPYC, Intel Xeon).", "CCSD(T) in a triple-zeta basis, and MP2 in a quadruple-zeta one, in the DFT code (13 atoms): 134 s on 16 vCPUs (AMD EPYC).", "CCSD(T) in a triple-zeta basis, and MP2 in a quadruple-zeta one, in the DFT code (9 atoms): 49 s on 8 vCPUs (AMD EPYC).", "CCSD(T) in a triple-zeta basis, and MP2 in a quadruple-zeta one, in the DFT code (4 atoms): 17 s on 4 vCPUs (AMD EPYC).", "PBE0-D3(BJ) single points of the two unrelaxed fragments, in the DFT code (9 atoms): 13 s on 4 vCPUs (Intel Xeon)."]}